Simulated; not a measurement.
{"formula": "Y3Ni4In2", "space_group": "C2/m", "property": "electric field gradients and quadrupole couplings", "method": {"name": "r²SCAN", "program": "our DFT code", "known_error": "In our tests on 74 crystals, 83 quadrupole couplings of various elements lay typically 10% from the measured ones, and within 25% four times in five, though small ones can be far off."}, "notes": ["The gradients are for atoms at rest. Vzz is the tensor's principal value of largest size. A coupling is the size of eQVzz/h, for the isotope's tabulated quadrupole moment Q (Stone, IAEA, INDC(NDS)-0833, 2021). A site's number counts its element's sites in the structure's order.", "Spin–orbit coupling is left out, which can move the gradients at and beside In. In our tests it moved some heavy elements' by next to nothing, and Bi's in Bi₂Se₃ by over half."], "caution": "Some of these results are doubtful; see the notes after them.", "structure": {"cell": {"a": 9.675, "b": 4.262, "c": 8.465, "beta": 95.04}, "sites": [["Y", "2a", 0, 0, 0], ["Y", "4i", 0.3701, 0, 0.6163], ["Ni", "4i", 0.0751, 0, 0.6207], ["Ni", "4i", 0.2733, 0, 0.9189], ["In", "4i", 0.3246, 0, 0.221]], "relaxed_in": "r²SCAN", "starting_structure": "a calculated one from the Open Quantum Materials Database"}, "values": {"sites": {"Y1": {"Vzz_1e21_V_per_m2": -5.97, "asymmetry": 0.68}, "Y2": {"Vzz_1e21_V_per_m2": 3.04, "asymmetry": 0.79}, "Ni1": {"Vzz_1e21_V_per_m2": 5.48, "asymmetry": 0.2, "isotope": "61Ni", "quadrupole_coupling_size_MHz": 21.5, "highest_NQR_line_MHz": 10.8}, "Ni2": {"Vzz_1e21_V_per_m2": 4.07, "asymmetry": 0.43, "isotope": "61Ni", "quadrupole_coupling_size_MHz": 15.9, "highest_NQR_line_MHz": 8.2}, "In": {"Vzz_1e21_V_per_m2": 16.6, "asymmetry": 0.06, "Vzz_axis": "at 74° to its shortest bond (to Ni)", "isotope": "115In", "quadrupole_coupling_size_MHz": 309, "highest_NQR_line_MHz": 51.5}}}, "ground_state": {"method": "r²SCAN", "program": "our DFT code", "energy_above_hull_meV_per_atom": 75, "magnetic_order": "none"}, "notes_on_the_results": {"notes": ["By Löwdin's projections, In's p orbital along the axis of Vzz holds 0.88 electrons, and the two across it 0.94 each on average. These counts move charge from anions to cations, so they compare only between sites with like neighbours, and to about 0.03 electron. In our tests an imbalance of under 0.2 electron followed the gradient poorly.", "The gradient at Ni1 and Ni2 is less sure than the known error says. In our repeats of gradients over 0.3 × 10²¹ V/m² that passed our other checks, our DFT code's and VASP's sizes differed by over a quarter at 17 of 48 sites of Ni and 12 of 44 of Ir, against 4% of all others.", "At Y1, Y2, Ni1 and Ni2, a coarser mesh of k-points may change the gradient by up to a quarter, or by 0.04 × 10²¹ V/m² where it is small."]}, "run_times": {"this_property": ["Our DFT code, r²SCAN single point with electric field gradients, 2 runs (9 atoms): 25 s (1,176 k-points) and 42 s (2,430 k-points) on 16 vCPUs (AMD EPYC).", "Our DFT code, r²SCAN single point (9 atoms, 540 k-points): 16 s on 16 vCPUs (AMD EPYC).", "Together these used 22 vCPU-minutes."]}}